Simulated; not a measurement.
{"material": "amorphous SiO₂/largely crystalline HfO₂ with an oxide layer of 75% Lu and 25% Pm", "family": "dipole layers between amorphous silica and largely crystalline hafnia", "design": {"dopant": "Pm", "codopant": "Lu", "share": 75}, "added_cations_1e14_per_cm2": {"Lu": 5.44, "Pm": 1.81}, "method": "Learned potentials made this structure. NEP89 quenched the two films, and PET-MAD relaxed them, and then, with every mass set to 25 u, melted the middle of the stack at 5000 K, held it at 3200 K for 4.5 ps, cooled it to 1400 K in 9 ps and then to 100 K, and relaxed it. r²SCAN in our DFT code at 500 eV (PAW, Γ point, dipole correction) then relaxed it for up to 12 steps, towards 0.12 eV/Å. Atoms tagged 0 stayed where the potentials put them, and those tagged 2 moved as one body. The undoped stacks' and crystalline oxides' values were calculated beforehand in our DFT code, with the same PAW files. A threshold shift is the vacuum step of a blank, which is the same stack with a layer of HfO₂, less this stack's. The learned potential is poor for open 4f shells, so it melted La in place of Pm, and only the DFT relaxation tells the two apart. There Pm is trivalent, with its 4f electrons held in the core, so their levels are left out of the gap.", "check_against_measurements": "This method missed its check: for six elements, differences between mean shifts were 0.32 V off, where 0.25 was allowed and predicting no change gives 0.44. That supports a large change's direction, and not its size. The other quantities are unchecked. No measured shift was compared for Lu. No measured shift was compared for Pm.", "limits": "There is no silicon channel, gate metal or fixed charge, and the layer was put at the interface by hand. The potentials have no explicit long-range electrostatics. PET-MAD's energies favour large dipoles more than r²SCAN's do, so it probably exaggerates differences between layers. The slab's free faces can set its gap. The melt's height is fixed by an assumed volume for each oxide, which the added thickness mostly repeats.", "note": "This is one small glass. Its step scatters from glass to glass by 0.6 to 1.2 V, depending on the layer, so only the mean of many is a prediction. A state's shares are as our DFT code divides it among the atoms, and another division would give other shares.", "caution": "Some of these results are doubtful; see the notes after them.", "zero_of_the_shifts": "The blank only adds HfO₂ to HfO₂, which should shift nothing, yet its vacuum step lies 0.26 ± 0.05 V from that of the stack with no layer, for an unknown cause. So the zero of these shifts is unsure by about that much, and those from the blank were mostly more negative than the measured ones.", "threshold_shift_of_all_cells_V": {"mean": -0.288, "standard_error": 0.068, "cells": 128, "mean_from_the_stack_with_no_layer": -0.024}, "r2SCAN": {"vacuum_step_hafnia_less_silica_eV": -1.771, "slab_gap_eV": 1.369, "highest_filled_state_shares": {"O": 0.95, "Si": 0.05, "Hf": 0.0, "Lu": 0.0, "Pm": 0.0}, "lowest_empty_state_shares": {"O": 0.57, "Si": 0.07, "Hf": 0.09, "Lu": 0.25, "Pm": 0.01}, "threshold_shift_V": -0.232, "largest_force_left_eV_per_angstrom": 0.113, "dopants": {"Lu": {"effective_coordination_number": 4.98, "oxygen_bond_angstrom": 2.191, "share_of_its_oxygens_on_Si": 0.62, "share_of_its_oxygens_on_Hf": 0.54}, "Pm": {"effective_coordination_number": 5.22, "oxygen_bond_angstrom": 2.341, "share_of_its_oxygens_on_Si": 0.25, "share_of_its_oxygens_on_Hf": 0.67}}, "Si_O_Si_bridges": 41, "oxygens_on_one_Si": 14, "O_O_bonds": 0}, "structure_from_the_learned_potentials": {"cell_angstrom": [10.5, 10.5, 30.0], "elements": "O O Si O Si Si Si O O O O Si O O O O O O O Si O Si O Si O Si Si O O Si O Si O O O O O Si O O Si O Si Si O O Si O O O O Si Si O O O Si O Si O O O O O O O O Si O Si Si O Hf O O Hf O Hf O O Hf O Hf O O O O O Hf Hf O O Hf O O O O Hf O O Hf O O O O O O O Hf Hf O O O O Hf O Hf O Hf Hf O O Hf Hf Hf O O Hf O O Hf O Hf O O O O Hf O Hf O O O O O Lu O O O Lu O O Lu Lu O O Lu Pm O Pm O O O Lu", "tags": "01110001101101101001010101101101101111000100010111111011000110001001110122111111122221211221121121211211112212212122222112221121222221112211212111111111111111111111", "positions_angstrom": [[1.367, 3.552, 9.339], [1.266, 4.456, 12.071], [7.031, 4.653, 9.776], [4.82, 5.504, 13.259], [2.68, 0.043, 7.544], [1.785, 3.06, 7.843], [7.221, 2.867, 6.228], [3.547, 10.46, 12.158], [9.483, 8.715, 11.618], [1.906, 1.447, 7.776], [7.533, 9.398, 14.72], [4.074, 8.986, 12.492], [5.672, 4.278, 8.931], [0.854, 0.031, 11.972], [5.57, 9.193, 13.08], [3.459, 10.0, 8.89], [7.17, 4.354, 13.433], [0.466, 3.497, 6.918], [2.461, 7.602, 8.869], [10.153, 5.055, 15.989], [6.526, 1.433, 5.826], [0.13, 8.017, 15.37], [8.234, 2.994, 7.58], [10.218, 9.985, 10.872], [9.153, 5.465, 6.85], [6.488, 8.298, 14.084], [6.973, 2.725, 13.67], [6.089, 9.77, 7.06], [9.311, 0.89, 10.767], [8.261, 9.552, 16.21], [8.081, 5.749, 9.168], [10.34, 7.458, 12.258], [2.318, 2.15, 11.389], [5.876, 3.805, 6.44], [2.154, 1.169, 13.943], [9.606, 5.955, 12.368], [6.449, 5.397, 11.124], [2.1, 3.647, 10.802], [10.291, 7.312, 8.163], [7.688, 7.738, 7.638], [4.943, 3.433, 7.751], [8.756, 4.579, 16.684], [8.811, 6.591, 7.971], [9.366, 3.856, 6.698], [3.839, 0.305, 6.396], [3.916, 8.152, 11.054], [5.399, 0.698, 6.793], [3.355, 4.611, 10.735], [9.617, 3.109, 12.258], [7.06, 7.014, 13.211], [1.525, 8.04, 16.065], [10.274, 4.53, 12.783], [8.54, 2.252, 11.267], [5.242, 8.067, 8.85], [7.897, 3.323, 10.252], [0.94, 4.891, 16.924], [3.756, 8.474, 9.422], [8.5, 3.417, 5.308], [6.584, 8.789, 8.228], [5.428, 2.544, 14.141], [10.388, 4.44, 14.426], [1.533, 9.385, 7.247], [3.312, 3.668, 7.541], [7.314, 9.8, 9.277], [7.96, 8.36, 17.189], [0.505, 9.265, 9.64], [5.182, 1.82, 7.983], [2.211, 0.863, 12.357], [7.371, 1.861, 12.344], [6.388, 5.591, 12.705], [1.046, 8.33, 8.426], [1.211, 7.202, 11.507], [8.342, 9.591, 23.158], [4.844, 0.526, 24.685], [6.95, 3.61, 18.876], [1.345, 10.493, 19.398], [1.438, 1.513, 20.778], [4.574, 4.506, 15.12], [8.379, 9.336, 20.931], [4.991, 6.906, 20.299], [10.08, 2.582, 20.56], [10.089, 5.459, 22.876], [1.337, 4.34, 23.162], [3.092, 0.203, 22.873], [3.09, 5.45, 22.867], [10.186, 9.204, 19.026], [10.092, 0.208, 22.865], [10.113, 3.922, 19.13], [1.262, 5.397, 19.369], [6.591, 6.926, 24.258], [1.339, 0.525, 24.686], [2.769, 3.906, 18.918], [4.631, 0.195, 18.366], [1.337, 2.967, 24.636], [2.71, 1.293, 18.445], [8.177, 6.817, 20.68], [4.836, 2.968, 24.64], [8.414, 5.239, 19.388], [3.089, 2.924, 22.68], [6.432, 9.759, 19.066], [6.494, 2.696, 20.596], [8.338, 5.778, 24.692], [1.354, 9.314, 21.032], [1.293, 6.804, 20.854], [2.845, 6.585, 18.916], [1.362, 4.069, 21.027], [10.09, 8.181, 22.679], [6.59, 8.18, 22.675], [6.47, 8.223, 20.552], [10.091, 6.929, 24.264], [4.841, 5.777, 24.681], [4.815, 3.98, 20.959], [10.092, 2.932, 22.678], [8.32, 4.016, 21.056], [3.092, 6.923, 24.254], [3.091, 8.176, 22.671], [10.092, 1.675, 24.26], [6.592, 0.207, 22.868], [6.592, 1.673, 24.263], [3.1, 2.7, 20.509], [8.134, 0.455, 17.037], [8.342, 0.525, 24.686], [1.341, 9.59, 23.157], [3.091, 1.673, 24.264], [10.029, 7.853, 20.563], [4.863, 1.578, 20.016], [8.34, 8.22, 24.631], [3.149, 7.926, 20.505], [4.84, 8.218, 24.629], [8.343, 2.967, 24.633], [4.84, 4.335, 23.161], [6.592, 5.454, 22.87], [8.341, 4.342, 23.163], [4.806, 9.274, 21.12], [5.808, 7.56, 15.346], [4.132, 9.914, 16.459], [1.343, 8.219, 24.63], [4.842, 9.589, 23.157], [8.137, 1.486, 20.378], [8.51, 10.409, 19.127], [1.343, 5.778, 24.687], [3.104, 9.35, 19.044], [6.586, 2.928, 22.682], [3.821, 5.886, 16.238], [3.319, 8.023, 13.538], [2.965, 6.245, 11.941], [3.313, 3.088, 15.761], [0.152, 7.966, 13.765], [5.42, 1.595, 17.079], [1.778, 2.904, 17.205], [10.179, 1.187, 19.013], [0.248, 1.969, 16.216], [7.453, 6.422, 16.428], [3.559, 7.953, 15.761], [6.938, 6.223, 18.397], [6.138, 4.486, 16.258], [7.304, 2.697, 16.878], [4.765, 5.298, 18.6], [10.036, 6.447, 19.008], [10.157, 1.186, 14.462], [9.848, 9.447, 15.707], [7.976, 2.273, 14.841], [9.721, 6.672, 15.763], [4.147, 1.213, 15.262]]}, "structure_after_r2SCAN": {"cell_angstrom": [10.5, 10.5, 30.0], "elements": "O O Si O Si Si Si O O O O Si O O O O O O O Si O Si O Si O Si Si O O Si O Si O O O O O Si O O Si O Si Si O O Si O O O O Si Si O O O Si O Si O O O O O O O O Si O Si Si O Hf O O Hf O Hf O O Hf O Hf O O O O O Hf Hf O O Hf O O O O Hf O O Hf O O O O O O O Hf Hf O O O O Hf O Hf O Hf Hf O O Hf Hf Hf O O Hf O O Hf O Hf O O O O Hf O Hf O O O O O Lu O O O Lu O O Lu Lu O O Lu Pm O Pm O O O Lu", "tags": "01110001101101101001010101101101101111000100010111111011000110001001110122111111122221211221121121211211112212212122222112221121222221112211212111111111111111111111", "positions_angstrom": [[1.367, 3.552, 9.339], [1.094, 4.247, 12.034], [7.022, 4.667, 9.746], [4.648, 5.398, 13.121], [2.68, 0.043, 7.544], [1.785, 3.06, 7.843], [7.221, 2.867, 6.228], [3.167, 10.297, 12.39], [9.266, 8.454, 11.38], [1.906, 1.447, 7.776], [7.25, 9.246, 14.5], [3.748, 8.81, 12.518], [5.672, 4.278, 8.931], [0.449, -0.177, 12.007], [5.24, 9.042, 13.067], [3.459, 10.0, 8.89], [6.956, 4.175, 13.246], [0.466, 3.497, 6.918], [2.461, 7.602, 8.869], [9.811, 4.854, 15.821], [6.526, 1.433, 5.826], [-0.164, 7.772, 15.117], [8.234, 2.994, 7.58], [9.93, 9.817, 10.73], [9.153, 5.465, 6.85], [6.19, 8.125, 13.998], [6.706, 2.549, 13.4], [6.089, 9.77, 7.06], [9.159, 0.785, 10.594], [8.034, 9.36, 15.92], [8.081, 5.749, 9.168], [10.127, 7.196, 12.002], [2.007, 1.87, 11.288], [5.876, 3.805, 6.44], [1.645, 1.121, 13.892], [9.378, 5.697, 12.118], [6.361, 5.432, 11.032], [1.984, 3.425, 10.838], [10.291, 7.312, 8.163], [7.688, 7.738, 7.638], [4.943, 3.433, 7.751], [8.405, 4.404, 16.529], [8.811, 6.591, 7.971], [9.366, 3.856, 6.698], [3.839, 0.305, 6.396], [3.764, 8.105, 11.034], [5.399, 0.698, 6.793], [3.319, 4.267, 10.91], [9.439, 2.855, 12.202], [6.868, 6.862, 13.202], [1.18, 7.794, 15.91], [10.06, 4.32, 12.648], [8.372, 2.109, 11.103], [5.242, 8.067, 8.85], [7.862, 3.33, 10.198], [0.623, 4.619, 16.715], [3.756, 8.474, 9.422], [8.5, 3.417, 5.308], [6.584, 8.789, 8.228], [5.152, 2.361, 13.814], [10.086, 4.28, 14.28], [1.533, 9.385, 7.247], [3.312, 3.668, 7.541], [7.314, 9.8, 9.277], [7.775, 8.197, 16.955], [0.505, 9.265, 9.64], [5.182, 1.82, 7.983], [1.785, 0.68, 12.353], [7.129, 1.705, 12.077], [6.213, 5.474, 12.606], [1.046, 8.33, 8.426], [1.006, 6.939, 11.26], [7.952, 9.08, 22.749], [4.454, 0.015, 24.276], [6.481, 3.382, 18.553], [0.987, 10.07, 19.011], [1.072, 1.048, 20.416], [4.319, 4.242, 14.868], [7.975, 8.858, 20.508], [4.557, 6.381, 20.024], [9.706, 2.138, 20.154], [9.699, 4.948, 22.467], [0.947, 3.829, 22.753], [2.702, -0.308, 22.464], [2.7, 4.939, 22.458], [9.856, 8.768, 18.649], [9.702, -0.303, 22.456], [9.702, 3.507, 18.768], [0.907, 4.989, 18.963], [6.201, 6.415, 23.849], [0.949, 0.014, 24.277], [2.454, 3.536, 18.533], [4.307, -0.177, 18.009], [0.947, 2.456, 24.227], [2.338, 0.95, 18.106], [7.869, 6.329, 20.426], [4.446, 2.457, 24.231], [8.038, 4.843, 19.075], [2.699, 2.413, 22.271], [6.012, 9.281, 18.643], [6.102, 2.287, 20.208], [7.948, 5.268, 24.283], [0.998, 8.848, 20.622], [0.929, 6.345, 20.47], [2.488, 6.203, 18.519], [0.975, 3.588, 20.602], [9.7, 7.67, 22.27], [6.2, 7.669, 22.266], [6.098, 7.663, 20.096], [9.701, 6.418, 23.855], [4.451, 5.266, 24.272], [4.405, 3.532, 20.559], [9.702, 2.421, 22.269], [7.942, 3.53, 20.668], [2.702, 6.412, 23.846], [2.701, 7.665, 22.262], [9.702, 1.164, 23.851], [6.202, -0.304, 22.459], [6.202, 1.162, 23.854], [2.705, 2.254, 20.084], [7.85, 0.241, 16.727], [7.952, 0.014, 24.277], [0.951, 9.079, 22.748], [2.701, 1.162, 23.855], [9.691, 7.416, 20.174], [4.496, 1.143, 19.643], [7.95, 7.709, 24.222], [2.78, 7.5, 20.107], [4.45, 7.707, 24.22], [7.953, 2.456, 24.224], [4.45, 3.824, 22.752], [6.202, 4.944, 22.461], [7.951, 3.831, 22.754], [4.45, 8.772, 20.699], [5.509, 7.418, 15.272], [3.752, 9.667, 16.091], [0.953, 7.708, 24.221], [4.452, 9.078, 22.748], [7.667, 1.059, 19.866], [8.13, 9.924, 18.735], [0.953, 5.267, 24.278], [2.776, 8.952, 18.622], [6.196, 2.417, 22.273], [3.562, 5.564, 16.048], [3.02, 7.725, 13.45], [2.811, 6.102, 11.753], [3.074, 2.81, 15.457], [-0.04, 7.623, 13.531], [5.154, 1.258, 16.741], [1.479, 2.568, 16.808], [9.798, 0.72, 18.693], [-0.264, 1.854, 16.034], [7.107, 6.24, 16.277], [3.209, 7.636, 15.699], [6.513, 6.106, 18.249], [5.852, 4.225, 16.026], [7.037, 2.396, 16.638], [4.403, 4.895, 18.323], [9.647, 6.037, 18.641], [9.762, 1.024, 14.24], [9.589, 9.252, 15.346], [7.668, 2.054, 14.585], [9.391, 6.472, 15.571], [3.902, 0.94, 14.908]]}, "notes_on_the_results": {"known_limit": "Where our DFT code holds a lanthanide's 4f shell in the core, it uses pslibrary's PAW files with an added f projector. That projector was set by agreement with VASP, so a repeat in VASP isn't wholly independent. "}, "run_times": ["melt and quench of 2 cells with the learned potential PET-MAD, 64 runs (164 atoms): 2,552 to 5,030 s each on 4 vCPUs (AMD EPYC, Intel Xeon).", "r²SCAN relaxation in our DFT code, 128 runs (164 atoms): 147 to 1,136 s each on 16 vCPUs (AMD EPYC, Intel Xeon).", "HSE06 single point in our DFT code, 4 runs (164 atoms): 464 to 1,301 s each on 16 vCPUs (AMD EPYC, Intel Xeon)."]}